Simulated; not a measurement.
{"formula": "Ba3FeF9", "space_group": "Pnma", "property": "effective masses", "method": {"name": "r²SCAN+U without spin–orbit coupling or phonons, as the bare bands' conductivity masses, averaged over each edge's carriers at 300 K", "program": "The DFT code and BoltzTraP2 26.3.1"}, "notes": ["A carrier's mass is the harmonic mean over directions.", "The distance to the next band is the least at one k-point, among the states within 0.1 eV of the edge.", "A density-of-states mass is that of one band with both spins which would hold as many carriers.", "The moments are held in their order, which a real crystal may have lost at 300 K. Another order, even of nearly the same energy, can halve or double a heavy mass.", "Values are capped at 50 mₑ. A heavier mass is only rough, and the interpolation's noise can make it far too light.", "These masses can depend strongly on the U, and with the same U two codes differed by a quarter in one of our tests. Real carriers in such a crystal may hop as small polarons, which are left out.", "The remaining notes are on the crystal's structure and ground state.", "In our tests on five chlorides and bromides, the gap in r²SCAN with a U was up to 1.5 eV too narrow. We have tested no fluoride, whose gap may be several eV too narrow.", "r²SCAN+U can choose the wrong magnetic order, or give one to a crystal that really has none."], "caution": "Some of these results are doubtful; see the notes after them.", "structure": {"cell": {"a": 10.196, "b": 5.63, "c": 14.982}, "sites": [["Ba", "4c", 0.0534, 0.25, 0.1001], ["Ba", "4c", 0.1713, 0.25, 0.5398], ["Ba", "4c", 0.2646, 0.25, 0.8224], ["Fe", "4c", 0.479, 0.25, 0.1707], ["F", "4c", 0.1508, 0.25, 0.2736], ["F", "4c", 0.3211, 0.25, 0.0985], ["F", "4c", 0.3485, 0.25, 0.6546], ["F", "8d", 0.0483, 0.004, 0.4098], ["F", "8d", 0.0771, 0.5097, 0.7513], ["F", "8d", 0.1469, 0.0023, 0.9579]], "relaxed_in": "r²SCAN+U (U = 2.5 eV on Fe)", "starting_structure": "a guess, made by putting other elements into another crystal's structure, and relaxing or resizing it with learned potentials"}, "values": {"electron_mass_mₑ": "over 50", "electron_masses_by_direction_mₑ": {"along b": 30, "along a": "over 50", "along c": "over 50"}, "electron_density_of_states_mass_mₑ": 21, "effective_density_of_conduction_states_at_300_K_per_cm3": 2.4e+21, "conduction_bottom_at": "Γ", "distance_to_the_next_conduction_band_of_its_spin_eV": 0.0, "distance_to_the_conduction_bottom_of_the_other_spin_eV": 3.39, "hole_mass_mₑ": 35, "hole_masses_by_direction_mₑ": {"along b": 14, "along a": "over 50", "along c": "over 50"}, "hole_density_of_states_mass_mₑ": 20, "effective_density_of_valence_states_at_300_K_per_cm3": 2.2e+21, "valence_top_at": "Γ", "distance_to_the_next_valence_band_of_its_spin_eV": 0.0, "distance_to_the_valence_top_of_the_other_spin_eV": 0.06}, "ground_state": {"method": "r²SCAN+U", "program": "dft", "energy_above_hull_meV_per_atom": 3, "magnetic_order": "ferromagnetic", "kind_of_order_is_decided_in_this_method": false}, "notes_on_the_results": {"notes": ["Electrons, whose edge lies at Γ: 30.0 mₑ along b, 570 along a and 2200 along c, with a harmonic mean of 84. Their density-of-states mass, that of one band with both spins which would hold as many carriers as all their valleys do, is 21.2 mₑ. Two bands of one spin meet at the edge, to within 5 meV. The other spin's edge lies about 3.39 eV higher.", "Holes, whose edge lies at Γ: 14.0 mₑ along b, 80 along a and 320 along c, with a harmonic mean of 34.5. Their density-of-states mass, that of one band with both spins which would hold as many carriers as all their valleys do, is 19.7 mₑ. At the edge's own wavevector, the next band of its spin lies 0.01 eV lower. Among the states within 0.1 eV of the edge, that vertical distance falls to zero. The other spin's edge lies about 0.06 eV lower.", "The remaining notes are on the crystal's structure and ground state.", "The magnetic order is undecided, since the lowest states are too close to rank with confidence.", "The gap depends on the order: in r²SCAN+U and on the same k-points, another state, with opposed spins and no net moment, has a gap that is 0.06 eV wider."], "on_the_method": {"known_error": "We have no test on magnets or on bands as narrow as its electrons' and holes', whose masses depend strongly on the functional and the U, and whose real carriers often hop as small polarons."}}, "run_times": {"this_property": ["r²SCAN+U single point with band energies, 7 runs (52 atoms, 48 k-points, spin-polarised): from 56 s (bands at 18 k-points) to 5.0 min (bands at 160 k-points) on 16 vCPUs (AMD EPYC), summing to 23 min.", "BoltzTraP2, band interpolation and Boltzmann transport (52 atoms, 44 bands, 176 irreducible k-points): 7 s on 4 vCPUs (AMD EPYC).", "Together these used 6.2 vCPU-hours."]}}